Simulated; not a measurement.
{"property": "adsorption energy", "adsorbate": "TiF4", "adsorbate_name": "titanium tetrafluoride", "adsorbate_formula": "F4Ti", "surface": "bare NiSi(010), in the setting Pnma, whose b is the shortest axis", "series": ["Adsorption of compounds of Ti on bare NiSi(010), in the setting Pnma, whose b is the shortest axis, changing the ligands", "Adsorption of the compounds MF4 on bare NiSi(010), in the setting Pnma, whose b is the shortest axis, changing the central atom M", "Adsorption of TiF4 on bare silicides and aluminides, changing the compound"], "definition": "The energy of the slab with one adsorbate, less those of the relaxed clean slab and the free adsorbate, so that a negative one means binding. It has no zero-point, thermal or spin–orbit term.", "method": "Plane-wave PAW DFT, with a dipole correction and Gaussian smearing of 0.2 eV, extrapolated to none. r²SCAN+rVV10 relaxed the slabs at a cutoff of 570 eV with a shifted 2×2 mesh, and their energies are single points with a shifted 3×3 mesh. rev-vdW-DF2 and vdW-DF2 each relaxed the lowest structure and its references again, with no search of its own (so a looser form may be lower in it) and with the slab scaled to its own lattice, at 510 eV (570 for vdW-DF2). The free adsorbate is in a box, at Γ with 0.01 eV of smearing. The DFT code's cutoffs are the middle of a smooth edge, and its single points have its search for lower electronic states. Its runs with the adsorbate are spin-polarised, with a free moment.", "slab": "The slab was cut from the bulk crystal, with 5 atomic layers. The lowest 2 are held at the bulk's places. Its cell has 40 Ni and 40 Si, and one adsorbate on one side, which is 0.89 per nm².", "search": "The learned potential PET-MAD with D3 and another learned potential proposed poses from 208 starts and 48 further moves. DFT took a few steps in 10 trials, and went on to relax 4. The search was for the whole molecule, and didn't look for its reactions, whose products may lie much lower. Starts were put in contact, so a barrier may lie between the gas and a structure here.", "known_errors": "This sort of face wasn't checked against measurements. On others r²SCAN+rVV10 mostly bound small adsorbates too strongly, with mean errors of 23% for atoms, radicals and CO on bare metals, 31% for other molecules there and 41% on bare conducting compounds. Against the RPA on its own structures, on Cu, Ru, Mo and TiN, r²SCAN+rVV10 bound molecules more strongly by 0.42 eV on average (44%, in 38 cases), and atoms and radicals by 0.45 eV (12%, in 17). rev-vdW-DF2 did so by 21% and 13%. In 70 random cases, two searches that were at least as thorough as this one differed by over 0.05 eV in five (by up to 1.2 eV, or about 50%), and in a sixth only one of them found a minimum with the molecule whole. So a lower structure is missed in a few per cent or more. In 25 cases, 1.3 to 2 times the area moved the energy by 0.02 eV on average (1%), and 0.19 at most. On ten metallic faces two more held layers moved CO's and O's energies by 0.06 eV on average (2%), and by 0.13 at most.", "notes": ["This five-layer slab takes a (1×2) distortion of up to 0.5 Å, which is calculated and not a measured one, and an adsorbate can change it.", "The energies here count from a higher, metastable form."], "doubts": ["Some of these results are doubtful; see the notes after them."], "adsorption_energy_eV": {"r²SCAN+rVV10": -1.8, "rev-vdW-DF2": -1.15, "vdW-DF2": -0.56}, "agreement": "The 3 functionals agree on the sign. They span 1.24 eV, or 69% of r²SCAN+rVV10's value.", "in_r²SCAN+rVV10": {"geometry": {"about": "A bond here is a distance within 0.4 Å of the sum of two covalent radii, or 0.3 Å with H.", "binding": "Its Ti is bonded to 1 Si of the surface; 2 of its F are each bonded to 1 Si of the surface; 1 of its F is bonded to 1 Ni of the surface.", "bonds_to_the_surface": {"adsorbate Ti (which had bonds to 4 F) to surface Si": {"ang": [2.56], "bond_index_ICOBI": [0.67]}, "adsorbate F (which had bonds to 1 Ti) to surface Si": {"ang": [1.71, 1.72], "bond_index_ICOBI": [0.48, 0.47]}, "adsorbate F (which had bonds to 1 Ti) to surface Ni": {"ang": [2.02], "bond_index_ICOBI": [0.13]}}, "height_of_its_lowest_F_over_the_outermost_Ni_and_Si_ang": 1.6, "its_most_changed_bonds_free_and_adsorbed_ang": {"Ti–F": [[1.748, 2.162], [1.748, 2.152], [1.748, 1.886], [1.748, 1.753]]}, "largest_move_in_the_slab_but_for_H_ang": {"Ni": 0.14}, "shortest_distance_to_its_periodic_images_ang": 5.97}, "parts_of_the_energy_eV": {"straining_the_slab": 0.18, "straining_the_adsorbate": 4.21, "between_its_periodic_images_without_the_slab": 0.0, "joining_the_two_in_those_shapes": -6.19}, "rVV10's_term_within_the_whole_eV": -0.36, "bader_charges_e": {"net_on_the_adsorbate's_atoms": -1.16, "at_its_closest_bonds_before_and_after": {"adsorbate Ti (which had bonds to 4 F)": [2.42, 1.94], "surface Si": [0.27, -0.06], "adsorbate F (which had bonds to 1 Ti)": [-0.61, -0.89], "surface Ni": [-0.53, -0.32]}}, "dipole_of_the_free_adsorbate_debye": 0.0, "work_function_clean_and_covered_eV": [4.81, 5.08], "d_band_centre_of_the_clean_site_from_the_fermi_level_eV": {"Ni": -1.97}, "moments_muB": {"free_adsorbate": 0.0, "clean_slab": 0.0, "slab_with_the_adsorbate": 0.79, "of_which_on_the_adsorbate_by_hirshfeld": 0.75}, "vibrations": {"about": "Harmonic and unscaled. The slab is fixed but for atoms bonded to the adsorbate (unless 6.5 or more times as heavy as their partner), so some modes are partly the slab's. The zero-point change is with all of it fixed. The adsorbed list has only modes with over 12% of their kinetic energy on the adsorbate, so it may lack the Si–Ti stretching against the surface, in which mostly the slab's lighter atom moves. Modes against the surface are rough, and those under 100 cm⁻¹ aren't listed.", "free_per_cm": [801, 798, 798, 707, 214, 213, 213, 188, 188], "adsorbed_per_cm": [746, 600, 583, 525, 366, 328, 295, 286, 274, 253, 247, 226, 220, 216, 209, 202, 187, 160, 153, 143, 109, 100], "change_of_zero_point_energy_on_adsorption_eV": 0.01}, "other_relaxed_structures": [{"binding": "Its Ti is bonded to 1 Ni of the surface; 3 of its F are each bonded to 1 Si of the surface.", "closest_bonds": ["adsorbate Ti (which had bonds to 4 F) to surface Ni, 2.33 Å", "adsorbate F (which had bonds to 1 Ti) to surface Si, 1.72 Å"], "spin": "Unlike the main structure, this one was calculated without spin, and wasn't tested for a magnetic state.", "energy_from_the_same_zero_eV": -1.73}, {"binding": "Its Ti is bonded to 1 Si of the surface; 1 of its F is bonded to 1 Si of the surface; 1 of its F is bonded to 1 Ni of the surface.", "closest_bonds": ["adsorbate Ti (which had bonds to 4 F) to surface Si, 2.60 Å", "adsorbate F (which had bonds to 1 Ti) to surface Si, 1.69 Å"], "spin": "Unlike the main structure, this one was calculated without spin, and wasn't tested for a magnetic state.", "energy_from_the_same_zero_eV": -1.62}, {"binding": "Its Ti is bonded to 1 Ni of the surface; 2 of its F are each bonded to 1 Si of the surface.", "closest_bonds": ["adsorbate Ti (which had bonds to 4 F) to surface Ni, 2.38 Å", "adsorbate F (which had bonds to 1 Ti) to surface Si, 1.71 Å"], "spin": "Unlike the main structure, this one was calculated without spin, and wasn't tested for a magnetic state.", "energy_from_the_same_zero_eV": -1.6}], "structure": {"about": "In Å, from the slab's nearest atom, with z along the outward normal.", "cell_ang": [[10.179, 0.0, 0.0], [0.0, 11.095, 0.0], [0.0, 0.0, 24.0]], "adsorbate": ["Ti 2.75 -0.91 1.86", "F 4.87 -0.66 1.56", "F 0.65 -0.54 1.49", "F 2.79 0.98 1.89", "F 2.77 -1.81 3.37"], "nearest_atoms_of_the_slab": ["Si 0.00 0.00 0.00", "Si 4.99 0.00 -0.02", "Ni 3.29 1.53 0.02", "Si 2.49 -2.71 0.07", "Ni 0.79 2.25 -0.24", "Ni 0.92 -1.63 -1.52", "Ni 3.43 -1.05 -1.43", "Ni 5.96 -1.65 -1.46", "Si 1.85 0.60 -1.50", "Si 2.57 3.77 -0.15", "Ni -1.74 1.44 -0.10", "Ni 5.91 2.17 -0.23", "Ni -1.62 -1.06 -1.38", "Si 7.56 -2.74 -0.11", "Si 6.92 0.53 -1.48"]}}, "as_the_other_functionals_relaxed_it": {"rev-vdW-DF2": {"lattice_longer_by_percent": 0.9, "binding": "Its Ti is bonded to 1 Si of the surface; 2 of its F are each bonded to 1 Si of the surface; 1 of its F is bonded to 1 Ni of the surface. Within the slab 2 Ni–Si bonds formed.", "bond_from_its_Ti_to_Si_ang": 2.55, "clean_slab's_largest_move_from_r²SCAN+rVV10's_scaled_one_ang": 0.5}, "vdW-DF2": {"lattice_longer_by_percent": 4.0, "binding": "Its Ti is bonded to 1 Si of the surface; 2 of its F are each bonded to 1 Si of the surface.", "bond_from_its_Ti_to_Si_ang": 2.56, "clean_slab's_largest_move_from_r²SCAN+rVV10's_scaled_one_ang": 0.5}}, "orbital_levels_from_the_vacuum_eV": {"about": "An empty level within 1.2 eV of the vacuum is left out.", "r²SCAN+rVV10": {"free_adsorbate": {"highest_filled": -10.9, "lowest_empty": -3.96}}}, "notes_on_the_results": {"doubts": ["In rev-vdW-DF2 an atom of the slab far from the adsorbate moved by 0.5 Å, so that value may depend on the size of the cell, and compare two forms of the slab.", "It counts as whole, but has 2 Ti–F bonds stretched by over 18%, and so has gone part of the way to a reaction."]}, "runs_below": "They are those on the slab with its adsorbate, and any that ran out of memory. The references' had like inputs, and are left out with their warnings. The first steps were stopped after six on purpose, which the DFT code can call a failure.", "run_times": ["relaxations with a learned potential, and not DFT (85 atoms): 22 s on one shared H100.", "search for poses with the learned potential PET-MAD-S 1.6.0 and D3 (85 atoms): 1,036 s on 16 vCPUs (AMD EPYC).", "r²SCAN+rVV10 first steps from several poses in the DFT code, 3 runs (85 atoms): 341 to 556 s each on 8 vCPUs (AMD EPYC).", "r²SCAN+rVV10 forces at displaced structures, for vibrations, in the DFT code (85 atoms): 4,152 s on 8 vCPUs (AMD EPYC).", "r²SCAN+rVV10 single point, 2 runs (85 atoms): 767 to 1,375 s each on 16 vCPUs (AMD EPYC, Intel Xeon).", "r²SCAN+rVV10 relaxation (85 atoms): 461 s on 8 vCPUs (AMD EPYC).", "r²SCAN+rVV10 single point, 3 runs (85 atoms): 268 to 372 s each on 8 vCPUs (AMD EPYC).", "rev-vdW-DF2 relaxation (85 atoms): 254 s on 8 vCPUs (AMD EPYC).", "rev-vdW-DF2 single point (85 atoms): 629 s on 16 vCPUs (Intel Xeon).", "vdW-DF2 relaxation (85 atoms): 408 s on 8 vCPUs (AMD EPYC).", "vdW-DF2 single point (85 atoms): 1,212 s on 16 vCPUs (Intel Xeon).", "run in the DFT code that needed more memory: 512 s on 8 vCPUs (AMD EPYC).", "r²SCAN+rVV10 forces at displaced structures, for vibrations, in the DFT code (85 atoms): 10,851 s on 16 vCPUs (Intel Xeon)."]}